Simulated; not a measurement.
{"material": "amorphous Hf₀.₆Zr₀.₄O₂ on 4H-SiC", "family": "amorphous insulators on GaN and silicon carbide", "design": {"channel": "4H-SiC", "host": "Hf", "guest": "Zr", "share": 0.4, "nitrogen": 0}, "what": "one periodic stack of amorphous Hf₀.₆Zr₀.₄O₂ and 4H-SiC(0001), with two interfaces", "formula": "Hf18Zr12C120H24O72Si120", "method": "Quenched from the melt with the learned potential PET-MAD, and partly relaxed in r²SCAN with the channel's inner planes held. The barriers use this stack's line-up, HSE06 edges for the channel, and dielectric-dependent PBE0 edges for the vibrating glass. The channel is two mirrored halves, whose backs are capped with hydrogen and face each other across a gap.", "check_against_measurements": {"summary": "Barriers for holes were compared with 18 photoemission values from three groups, mostly of simple oxides on GaN. A change of insulator within one group's values was 0.63 eV off, against 1.03 eV for predicting no change, but among the metal oxides alone it was hardly better than predicting no change. Barriers for electrons failed the same check (1.6 eV off, no better than no change), and oxynitrides, the interface's own dipole and the other properties are unchecked.", "properties": {"barrier for holes": {"bar": "missed, with an error in a change of 0.63 eV, where 0.5 was allowed and predicting no change gives 1.03", "least_change_taken_as_resolved": "0.65 eV"}}, "failed": {"barrier for electrons": "an error in a change of 1.63 eV, against a bar of 0.50 and 1.60 for predicting no change"}}, "known_limit": "Against 12 measured cases on GaN and SiC, ten of this method's conduction edges were within about 0.8 eV, as often high as low. MgO's was about 3 eV too low, and that of an oxide of Al and Ti 1.5 eV too high. So a change in the barrier for electrons between insulators was no better than predicting none.", "caveats": ["By our own rule, a cell is partly crystallised if its cations' strongest Bragg peak is over half a perfect crystal's. Glassy ones have 0.15 to 0.4 of it, and some lie between.", "The hybrid's gaps of these glasses can miss those of real films by about 2 eV either way. Silica's is 9.9 eV against a measured 8.9 (Afanas'ev and Stesmans, 2000), and MgO's barriers on GaN are 2.3 eV for holes and 0.1 for electrons, against a measured 1.2 and 2.8 (Supardan and colleagues, 2019)."], "against_photoemission": "This very pair wasn't compared. In the check's HfO₂ on 4H-SiC, the insulator's conduction edge over the channel's valence edge is 0.23 eV above one group's measured value, and the barrier for holes is 0.57 eV above one group's measured value. This design may miss by another amount.", "quench_ps": 13.8, "partly_crystallised": false, "strongest_bragg_peak_of_the_cations": 0.412, "barriers_ev": {"electrons": 0.783, "holes": 1.877}, "r2scan_gap_at_one_k_point_ev": 2.218, "largest_force_left_ev_angstrom": 0.062, "structure_from_learned_potential": {"lattice_angstrom": [[9.228, 5.328, 0.0], [-9.228, 5.328, 0.0], [0.0, 0.0, 43.222]], "sites_fractional": [["Si", 0.0034, 0.5002, 0.6355], ["Si", 0.1648, 0.833, 0.636], ["Si", 0.9987, 0.0004, 0.6355], ["Si", 0.1656, 0.3366, 0.6348], ["Si", 0.3386, 0.6732, 0.6343], ["Si", 0.3357, 0.1685, 0.6352], ["Si", 0.498, 0.4972, 0.6343], ["Si", 0.6673, 0.8395, 0.6352], ["Si", 0.5009, 0.0024, 0.6347], ["Si", 0.6659, 0.3352, 0.6345], ["Si", 0.8343, 0.6681, 0.6255], ["Si", 0.836, 0.1699, 0.6352], ["C", 0.168, 0.6683, 0.6208], ["C", 0.3318, 0.9997, 0.6206], ["C", 0.1667, 0.1682, 0.6212], ["C", 0.3344, 0.5024, 0.62], ["C", 0.5023, 0.837, 0.619], ["C", 0.5007, 0.3348, 0.6189], ["C", 0.6657, 0.6683, 0.6209], ["C", 0.8343, 0.0022, 0.6202], ["C", 0.6684, 0.1697, 0.6204], ["C", 0.8358, 0.501, 0.62], ["C", 0.0009, 0.8356, 0.619], ["C", 0.0007, 0.3351, 0.6192], ["Si", 0.1674, 0.6669, 0.5766], ["Si", 0.3331, 0.9997, 0.5766], ["Si", 0.1665, 0.1672, 0.5767], ["Si", 0.3329, 0.4999, 0.5762], ["Si", 0.5003, 0.8343, 0.5759], ["Si", 0.4994, 0.3328, 0.5758], ["Si", 0.6656, 0.667, 0.5754], ["Si", 0.8334, 0.001, 0.5764], ["Si", 0.6667, 0.1668, 0.5764], ["Si", 0.834, 0.4993, 0.5753], ["Si", 0.0011, 0.8346, 0.5751], ["Si", 0.0004, 0.3335, 0.576], ["C", 0.1667, 0.5, 0.5613], ["C", 0.3333, 0.8333, 0.5613], ["C", 0.1667, 1.0, 0.5613], ["C", 0.3333, 0.3333, 0.5613], ["C", 0.5, 0.6667, 0.5613], ["C", 0.5, 0.1667, 0.5613], ["C", 0.6667, 0.5, 0.5613], ["C", 0.8333, 0.8333, 0.5613], ["C", 0.6667, 1.0, 0.5613], ["C", 0.8333, 0.3333, 0.5613], ["C", 0.0, 0.6667, 0.5613], ["C", 0.0, 0.1667, 0.5613], ["Si", 0.1667, 0.5, 0.5175], ["Si", 0.3333, 0.8333, 0.5175], ["Si", 0.1667, 1.0, 0.5175], ["Si", 0.3333, 0.3333, 0.5175], ["Si", 0.5, 0.6667, 0.5175], ["Si", 0.5, 0.1667, 0.5175], ["Si", 0.6667, 0.5, 0.5175], ["Si", 0.8333, 0.8333, 0.5175], ["Si", 0.6667, 1.0, 0.5175], ["Si", 0.8333, 0.3333, 0.5175], ["Si", 0.0, 0.6667, 0.5175], ["Si", 0.0, 0.1667, 0.5175], ["C", 0.1667, 0.6667, 0.5029], ["C", 0.3333, 0.0, 0.5029], ["C", 0.1667, 0.1667, 0.5029], ["C", 0.3333, 0.5, 0.5029], ["C", 0.5, 0.8333, 0.5029], ["C", 0.5, 0.3333, 0.5029], ["C", 0.6667, 0.6667, 0.5029], ["C", 0.8333, 0.0, 0.5029], ["C", 0.6667, 0.1667, 0.5029], ["C", 0.8333, 0.5, 0.5029], ["C", 0.0, 0.8333, 0.5029], ["C", 0.0, 0.3333, 0.5029], ["Si", 0.1667, 0.6667, 0.4593], ["Si", 0.3333, 0.0, 0.4593], ["Si", 0.1667, 0.1667, 0.4593], ["Si", 0.3333, 0.5, 0.4593], ["Si", 0.5, 0.8333, 0.4593], ["Si", 0.5, 0.3333, 0.4593], ["Si", 0.6667, 0.6667, 0.4593], ["Si", 0.8333, 0.0, 0.4593], ["Si", 0.6667, 0.1667, 0.4593], ["Si", 0.8333, 0.5, 0.4593], ["Si", 0.0, 0.8333, 0.4593], ["Si", 0.0, 0.3333, 0.4593], ["C", 1.0, 0.5, 0.4448], ["C", 0.1667, 0.8333, 0.4448], ["C", 0.0, 0.0, 0.4448], ["C", 0.1667, 0.3333, 0.4448], ["C", 0.3333, 0.6667, 0.4448], ["C", 0.3333, 0.1667, 0.4448], ["C", 0.5, 0.5, 0.4448], ["C", 0.6667, 0.8333, 0.4448], ["C", 0.5, 1.0, 0.4448], ["C", 0.6667, 0.3333, 0.4448], ["C", 0.8333, 0.6667, 0.4448], ["C", 0.8333, 0.1667, 0.4448], ["Si", 1.0, 0.5, 0.401], ["Si", 0.1667, 0.8333, 0.401], ["Si", 0.0, 0.0, 0.401], ["Si", 0.1667, 0.3333, 0.401], ["Si", 0.3333, 0.6667, 0.401], ["Si", 0.3333, 0.1667, 0.401], ["Si", 0.5, 0.5, 0.401], ["Si", 0.6667, 0.8333, 0.401], ["Si", 0.5, 1.0, 0.401], ["Si", 0.6667, 0.3333, 0.401], ["Si", 0.8333, 0.6667, 0.401], ["Si", 0.8333, 0.1667, 0.401], ["C", 0.1667, 0.6667, 0.3864], ["C", 0.3333, 0.0, 0.3864], ["C", 0.1667, 0.1667, 0.3864], ["C", 0.3333, 0.5, 0.3864], ["C", 0.5, 0.8333, 0.3864], ["C", 0.5, 0.3333, 0.3864], ["C", 0.6667, 0.6667, 0.3864], ["C", 0.8333, 0.0, 0.3864], ["C", 0.6667, 0.1667, 0.3864], ["C", 0.8333, 0.5, 0.3864], ["C", 0.0, 0.8333, 0.3864], ["C", 0.0, 0.3333, 0.3864], ["H", 0.1667, 0.6667, 0.3617], ["H", 0.3333, 0.0, 0.3617], ["H", 0.1667, 0.1667, 0.3617], ["H", 0.3333, 0.5, 0.3617], ["H", 0.5, 0.8333, 0.3617], ["H", 0.5, 0.3333, 0.3617], ["H", 0.6667, 0.6667, 0.3617], ["H", 0.8333, 0.0, 0.3617], ["H", 0.6667, 0.1667, 0.3617], ["H", 0.8333, 0.5, 0.3617], ["H", 0.0, 0.8333, 0.3617], ["H", 0.0, 0.3333, 0.3617], ["Si", 0.0019, 0.5019, 0.0002], ["Si", 0.1656, 0.8377, 0.9995], ["Si", 0.9963, 0.9988, 0.9992], ["Si", 0.1644, 0.332, 0.0018], ["Si", 0.3353, 0.6675, 0.001], ["Si", 0.3354, 0.1663, 0.9979], ["Si", 0.4959, 0.4967, 0.0], ["Si", 0.6651, 0.8356, 0.0011], ["Si", 0.4983, 0.9977, 0.9996], ["Si", 0.6699, 0.3348, 0.999], ["Si", 0.8295, 0.6679, 0.9991], ["Si", 0.8353, 0.1687, 0.001], ["C", 0.1682, 0.6699, 0.0137], ["C", 0.334, 0.0018, 0.0142], ["C", 0.1666, 0.1643, 0.0134], ["C", 0.3317, 0.4989, 0.0151], ["C", 0.4992, 0.8335, 0.0155], ["C", 0.5012, 0.3325, 0.0135], ["C", 0.6623, 0.6656, 0.0142], ["C", 0.8331, 0.0004, 0.015], ["C", 0.6662, 0.167, 0.0137], ["C", 0.8338, 0.502, 0.0137], ["C", 0.9969, 0.8335, 0.0142], ["C", 0.0005, 0.3355, 0.0157], ["Si", 0.167, 0.6675, 0.0579], ["Si", 0.3335, 0.0006, 0.0579], ["Si", 0.1667, 0.1656, 0.0578], ["Si", 0.3333, 0.5, 0.0586], ["Si", 0.4998, 0.8334, 0.0587], ["Si", 0.5003, 0.3328, 0.0577], ["Si", 0.6658, 0.6663, 0.0581], ["Si", 0.8336, 0.0, 0.0584], ["Si", 0.6663, 0.1668, 0.0579], ["Si", 0.8332, 0.5004, 0.0578], ["Si", 0.9993, 0.8335, 0.0579], ["Si", 0.0, 0.3338, 0.0587], ["C", 0.1667, 0.5, 0.0727], ["C", 0.3333, 0.8333, 0.0727], ["C", 0.1667, 1.0, 0.0727], ["C", 0.3333, 0.3333, 0.0727], ["C", 0.5, 0.6667, 0.0727], ["C", 0.5, 0.1667, 0.0727], ["C", 0.6667, 0.5, 0.0727], ["C", 0.8333, 0.8333, 0.0727], ["C", 0.6667, 1.0, 0.0727], ["C", 0.8333, 0.3333, 0.0727], ["C", 0.0, 0.6667, 0.0727], ["C", 0.0, 0.1667, 0.0727], ["Si", 0.1667, 0.5, 0.1165], ["Si", 0.3333, 0.8333, 0.1165], ["Si", 0.1667, 1.0, 0.1165], ["Si", 0.3333, 0.3333, 0.1165], ["Si", 0.5, 0.6667, 0.1165], ["Si", 0.5, 0.1667, 0.1165], ["Si", 0.6667, 0.5, 0.1165], ["Si", 0.8333, 0.8333, 0.1165], ["Si", 0.6667, 1.0, 0.1165], ["Si", 0.8333, 0.3333, 0.1165], ["Si", 0.0, 0.6667, 0.1165], ["Si", 0.0, 0.1667, 0.1165], ["C", 0.1667, 0.6667, 0.1311], ["C", 0.3333, 0.0, 0.1311], ["C", 0.1667, 0.1667, 0.1311], ["C", 0.3333, 0.5, 0.1311], ["C", 0.5, 0.8333, 0.1311], ["C", 0.5, 0.3333, 0.1311], ["C", 0.6667, 0.6667, 0.1311], ["C", 0.8333, 0.0, 0.1311], ["C", 0.6667, 0.1667, 0.1311], ["C", 0.8333, 0.5, 0.1311], ["C", 0.0, 0.8333, 0.1311], ["C", 0.0, 0.3333, 0.1311], ["Si", 0.1667, 0.6667, 0.1748], ["Si", 0.3333, 0.0, 0.1748], ["Si", 0.1667, 0.1667, 0.1748], ["Si", 0.3333, 0.5, 0.1748], ["Si", 0.5, 0.8333, 0.1748], ["Si", 0.5, 0.3333, 0.1748], ["Si", 0.6667, 0.6667, 0.1748], ["Si", 0.8333, 0.0, 0.1748], ["Si", 0.6667, 0.1667, 0.1748], ["Si", 0.8333, 0.5, 0.1748], ["Si", 0.0, 0.8333, 0.1748], ["Si", 0.0, 0.3333, 0.1748], ["C", 1.0, 0.5, 0.1892], ["C", 0.1667, 0.8333, 0.1892], ["C", 0.0, 0.0, 0.1892], ["C", 0.1667, 0.3333, 0.1892], ["C", 0.3333, 0.6667, 0.1892], ["C", 0.3333, 0.1667, 0.1892], ["C", 0.5, 0.5, 0.1892], ["C", 0.6667, 0.8333, 0.1892], ["C", 0.5, 1.0, 0.1892], ["C", 0.6667, 0.3333, 0.1892], ["C", 0.8333, 0.6667, 0.1892], ["C", 0.8333, 0.1667, 0.1892], ["Si", 1.0, 0.5, 0.233], ["Si", 0.1667, 0.8333, 0.233], ["Si", 0.0, 0.0, 0.233], ["Si", 0.1667, 0.3333, 0.233], ["Si", 0.3333, 0.6667, 0.233], ["Si", 0.3333, 0.1667, 0.233], ["Si", 0.5, 0.5, 0.233], ["Si", 0.6667, 0.8333, 0.233], ["Si", 0.5, 1.0, 0.233], ["Si", 0.6667, 0.3333, 0.233], ["Si", 0.8333, 0.6667, 0.233], ["Si", 0.8333, 0.1667, 0.233], ["C", 0.1667, 0.6667, 0.2476], ["C", 0.3333, 0.0, 0.2476], ["C", 0.1667, 0.1667, 0.2476], ["C", 0.3333, 0.5, 0.2476], ["C", 0.5, 0.8333, 0.2476], ["C", 0.5, 0.3333, 0.2476], ["C", 0.6667, 0.6667, 0.2476], ["C", 0.8333, 0.0, 0.2476], ["C", 0.6667, 0.1667, 0.2476], ["C", 0.8333, 0.5, 0.2476], ["C", 0.0, 0.8333, 0.2476], ["C", 0.0, 0.3333, 0.2476], ["H", 0.1667, 0.6667, 0.2724], ["H", 0.3333, 0.0, 0.2724], ["H", 0.1667, 0.1667, 0.2724], ["H", 0.3333, 0.5, 0.2724], ["H", 0.5, 0.8333, 0.2724], ["H", 0.5, 0.3333, 0.2724], ["H", 0.6667, 0.6667, 0.2724], ["H", 0.8333, 0.0, 0.2724], ["H", 0.6667, 0.1667, 0.2724], ["H", 0.8333, 0.5, 0.2724], ["H", 0.0, 0.8333, 0.2724], ["H", 0.0, 0.3333, 0.2724], ["Zr", 0.5388, 0.8795, 0.7031], ["O", 0.6477, 0.5018, 0.7345], ["Zr", 0.9419, 0.3652, 0.8105], ["O", 0.4114, 0.7362, 0.849], ["O", 0.3461, 0.658, 0.9039], ["O", 0.1358, 0.3691, 0.906], ["Hf", 0.99, 0.1854, 0.9311], ["O", 0.2806, 0.8763, 0.903], ["O", 0.6647, 0.3505, 0.6717], ["O", 0.8362, 0.4102, 0.8444], ["Hf", 0.5822, 0.6178, 0.7622], ["Zr", 0.5364, 0.8757, 0.8114], ["O", 0.3925, 0.4575, 0.7773], ["O", 0.8534, 0.1793, 0.9639], ["Hf", 0.8175, 0.8214, 0.9307], ["Hf", 0.9789, 0.3338, 0.7027], ["O", 0.0232, 0.1953, 0.7381], ["O", 0.9613, 0.9587, 0.7975], ["O", 0.2742, 0.1314, 0.7864], ["Zr", 0.5103, 0.3229, 0.7016], ["O", 0.2699, 0.8775, 0.8447], ["Zr", 0.5126, 0.6257, 0.8696], ["O", 0.8464, 0.0072, 0.9067], ["Hf", 0.6874, 0.183, 0.7598], ["O", 0.3506, 0.6641, 0.9626], ["O", 0.1389, 0.8264, 0.6728], ["Hf", 0.3413, 0.019, 0.7556], ["O", 0.9846, 0.9996, 0.9603], ["O", 0.9847, 0.833, 0.9087], ["O", 0.2062, 0.1008, 0.8494], ["Zr", 0.7844, 0.7791, 0.8195], ["O", 0.1727, 0.5074, 0.7268], ["O", 0.5416, 0.6504, 0.8171], ["O", 0.3492, 0.8575, 0.7301], ["O", 0.3502, 0.7089, 0.7863], ["O", 0.0133, 0.6893, 0.7325], ["O", 0.8291, 0.1588, 0.788], ["O", 0.5705, 0.9872, 0.8988], ["O", 0.5967, 0.0637, 0.8432], ["O", 0.665, 0.8455, 0.9628], ["Zr", 0.3377, 0.5157, 0.7003], ["O", 0.6761, 0.8432, 0.7811], ["O", 0.3575, 0.6828, 0.6724], ["O", 0.6587, 0.8423, 0.6725], ["O", 0.1643, 0.3551, 0.6731], ["O", 0.5065, 0.998, 0.6722], ["Hf", 0.4326, 0.0271, 0.8728], ["O", 0.427, 0.1719, 0.9004], ["O", 0.7511, 0.3576, 0.7864], ["O", 0.6994, 0.0239, 0.7326], ["O", 0.8363, 0.3527, 0.7304], ["O", 0.1915, 0.85, 0.7811], ["O", 0.9686, 0.2054, 0.8522], ["Hf", 0.861, 0.0056, 0.7578], ["Zr", 0.1405, 0.9475, 0.8166], ["O", 0.0127, 0.5804, 0.8952], ["O", 0.5103, 0.0198, 0.7829], ["O", 0.5198, 0.19, 0.7351], ["Hf", 0.1884, 0.6806, 0.7534], ["O", 0.9627, 0.7607, 0.8371], ["O", 0.3448, 0.169, 0.9594], ["Hf", 0.1818, 0.9743, 0.9255], ["O", 0.8678, 0.8588, 0.7322], ["Hf", 0.8693, 0.4234, 0.9269], ["Zr", 0.5172, 0.3401, 0.9292], ["O", 0.133, 0.3444, 0.7958], ["O", 0.9943, 0.9805, 0.6725], ["O", 0.1447, 0.1399, 0.9096], ["O", 0.1337, 0.5369, 0.8376], ["O", 0.9955, 0.4854, 0.6728], ["Hf", 0.1639, 0.2454, 0.8679], ["O", 0.0025, 0.4982, 0.9625], ["O", 0.8502, 0.2513, 0.9066], ["O", 0.4936, 0.9769, 0.9623], ["O", 0.8517, 0.181, 0.6727], ["O", 0.679, 0.3436, 0.96], ["O", 0.766, 0.6389, 0.7847], ["O", 0.1621, 0.3314, 0.9634], ["Hf", 0.3084, 0.4876, 0.933], ["O", 0.4912, 0.4902, 0.6725], ["O", 0.8163, 0.6767, 0.9617], ["O", 0.4978, 0.6811, 0.727], ["Hf", 0.7685, 0.0808, 0.8714], ["O", 0.7196, 0.4584, 0.9052], ["O", 0.713, 0.9001, 0.8446], ["Hf", 0.3046, 0.5307, 0.8121], ["Hf", 0.5055, 0.8395, 0.9325], ["O", 0.1628, 0.8571, 0.9626], ["O", 0.018, 0.5365, 0.7806], ["Hf", 0.8371, 0.5291, 0.7557], ["O", 0.4744, 0.4768, 0.9619], ["O", 0.4359, 0.4481, 0.9045], ["O", 0.1939, 0.0451, 0.7306], ["O", 0.3566, 0.1825, 0.6724], ["O", 0.618, 0.7411, 0.9096], ["O", 0.7004, 0.6312, 0.859], ["Hf", 0.2157, 0.6895, 0.8711], ["Zr", 0.0411, 0.8831, 0.7072], ["O", 0.3448, 0.35, 0.7234], ["Zr", 0.2176, 0.259, 0.7613], ["Zr", 0.8564, 0.5763, 0.8657], ["O", 0.3285, 0.4373, 0.8518]]}, "structure_after_r2scan": {"lattice_angstrom": [[9.228, 5.328, 0.0], [-9.228, 5.328, 0.0], [0.0, 0.0, 43.222]], "sites_fractional": [["Si", 0.0025, 0.4983, 0.6354], ["Si", 0.1641, 0.8309, 0.6357], ["Si", 0.9982, 0.9984, 0.6354], ["Si", 0.1649, 0.3345, 0.6346], ["Si", 0.3378, 0.671, 0.6342], ["Si", 0.3354, 0.1668, 0.6351], ["Si", 0.4977, 0.4955, 0.6342], ["Si", 0.6668, 0.8377, 0.635], ["Si", 0.5003, 0.0004, 0.6347], ["Si", 0.6655, 0.334, 0.6343], ["Si", 0.8343, 0.6672, 0.626], ["Si", 0.8355, 0.168, 0.635], ["C", 0.1676, 0.6665, 0.6208], ["C", 0.3316, 0.9983, 0.6206], ["C", 0.1666, 0.1668, 0.6212], ["C", 0.3339, 0.5009, 0.62], ["C", 0.5014, 0.8353, 0.619], ["C", 0.5003, 0.3332, 0.6189], ["C", 0.6654, 0.6668, 0.6207], ["C", 0.8339, 0.0006, 0.6201], ["C", 0.6678, 0.1681, 0.6204], ["C", 0.8353, 0.5, 0.62], ["C", 0.0006, 0.8342, 0.6188], ["C", 0.0001, 0.3334, 0.6191], ["Si", 0.1673, 0.6666, 0.5766], ["Si", 0.3331, 0.9994, 0.5766], ["Si", 0.1664, 0.1669, 0.5768], ["Si", 0.3328, 0.4996, 0.5762], ["Si", 0.5002, 0.8342, 0.5759], ["Si", 0.4993, 0.3326, 0.5758], ["Si", 0.6658, 0.6668, 0.5754], ["Si", 0.8334, 0.0007, 0.5764], ["Si", 0.6665, 0.1665, 0.5765], ["Si", 0.8339, 0.4993, 0.5753], ["Si", 0.0008, 0.8341, 0.575], ["Si", 0.0003, 0.3332, 0.576], ["C", 0.1667, 0.5, 0.5613], ["C", 0.3333, 0.8333, 0.5613], ["C", 0.1667, 1.0, 0.5613], ["C", 0.3333, 0.3333, 0.5613], ["C", 0.5, 0.6667, 0.5613], ["C", 0.5, 0.1667, 0.5613], ["C", 0.6667, 0.5, 0.5613], ["C", 0.8333, 0.8333, 0.5613], ["C", 0.6667, 1.0, 0.5613], ["C", 0.8333, 0.3333, 0.5613], ["C", 0.0, 0.6667, 0.5613], ["C", 0.0, 0.1667, 0.5613], ["Si", 0.1667, 0.5, 0.5175], ["Si", 0.3333, 0.8333, 0.5175], ["Si", 0.1667, 1.0, 0.5175], ["Si", 0.3333, 0.3333, 0.5175], ["Si", 0.5, 0.6667, 0.5175], ["Si", 0.5, 0.1667, 0.5175], ["Si", 0.6667, 0.5, 0.5175], ["Si", 0.8333, 0.8333, 0.5175], ["Si", 0.6667, 1.0, 0.5175], ["Si", 0.8333, 0.3333, 0.5175], ["Si", 0.0, 0.6667, 0.5175], ["Si", 0.0, 0.1667, 0.5175], ["C", 0.1667, 0.6667, 0.5029], ["C", 0.3333, 0.0, 0.5029], ["C", 0.1667, 0.1667, 0.5029], ["C", 0.3333, 0.5, 0.5029], ["C", 0.5, 0.8333, 0.5029], ["C", 0.5, 0.3333, 0.5029], ["C", 0.6667, 0.6667, 0.5029], ["C", 0.8333, 0.0, 0.5029], ["C", 0.6667, 0.1667, 0.5029], ["C", 0.8333, 0.5, 0.5029], ["C", 0.0, 0.8333, 0.5029], ["C", 0.0, 0.3333, 0.5029], ["Si", 0.1667, 0.6667, 0.4593], ["Si", 0.3333, 0.0, 0.4593], ["Si", 0.1667, 0.1667, 0.4593], ["Si", 0.3333, 0.5, 0.4593], ["Si", 0.5, 0.8333, 0.4593], ["Si", 0.5, 0.3333, 0.4593], ["Si", 0.6667, 0.6667, 0.4593], ["Si", 0.8333, 0.0, 0.4593], ["Si", 0.6667, 0.1667, 0.4593], ["Si", 0.8333, 0.5, 0.4593], ["Si", 0.0, 0.8333, 0.4593], ["Si", 0.0, 0.3333, 0.4593], ["C", 1.0, 0.5, 0.4448], ["C", 0.1667, 0.8333, 0.4448], ["C", 0.0, 0.0, 0.4448], ["C", 0.1667, 0.3333, 0.4448], ["C", 0.3333, 0.6667, 0.4448], ["C", 0.3333, 0.1667, 0.4448], ["C", 0.5, 0.5, 0.4448], ["C", 0.6667, 0.8333, 0.4448], ["C", 0.5, 1.0, 0.4448], ["C", 0.6667, 0.3333, 0.4448], ["C", 0.8333, 0.6667, 0.4448], ["C", 0.8333, 0.1667, 0.4448], ["Si", 1.0, 0.5, 0.401], ["Si", 0.1667, 0.8333, 0.401], ["Si", 0.0, 0.0, 0.401], ["Si", 0.1667, 0.3333, 0.401], ["Si", 0.3333, 0.6667, 0.401], ["Si", 0.3333, 0.1667, 0.401], ["Si", 0.5, 0.5, 0.401], ["Si", 0.6667, 0.8333, 0.401], ["Si", 0.5, 1.0, 0.401], ["Si", 0.6667, 0.3333, 0.401], ["Si", 0.8333, 0.6667, 0.401], ["Si", 0.8333, 0.1667, 0.401], ["C", 0.1667, 0.6667, 0.3864], ["C", 0.3333, 0.0, 0.3864], ["C", 0.1667, 0.1667, 0.3864], ["C", 0.3333, 0.5, 0.3864], ["C", 0.5, 0.8333, 0.3864], ["C", 0.5, 0.3333, 0.3864], ["C", 0.6667, 0.6667, 0.3864], ["C", 0.8333, 0.0, 0.3864], ["C", 0.6667, 0.1667, 0.3864], ["C", 0.8333, 0.5, 0.3864], ["C", 0.0, 0.8333, 0.3864], ["C", 0.0, 0.3333, 0.3864], ["H", 0.1667, 0.6667, 0.3617], ["H", 0.3333, 0.0, 0.3617], ["H", 0.1667, 0.1667, 0.3617], ["H", 0.3333, 0.5, 0.3617], ["H", 0.5, 0.8333, 0.3617], ["H", 0.5, 0.3333, 0.3617], ["H", 0.6667, 0.6667, 0.3617], ["H", 0.8333, 0.0, 0.3617], ["H", 0.6667, 0.1667, 0.3617], ["H", 0.8333, 0.5, 0.3617], ["H", 0.0, 0.8333, 0.3617], ["H", 0.0, 0.3333, 0.3617], ["Si", 0.0013, 0.5007, 0.9999], ["Si", 0.1654, 0.8366, 0.9993], ["Si", 0.9958, 0.9979, 0.9993], ["Si", 0.1638, 0.3308, 0.0017], ["Si", 0.3349, 0.6659, 0.0008], ["Si", 0.3347, 0.1649, 0.9982], ["Si", 0.4959, 0.4954, 1.0], ["Si", 0.6653, 0.8348, 0.001], ["Si", 0.498, 0.9959, 0.9993], ["Si", 0.6693, 0.3334, 0.9991], ["Si", 0.8298, 0.6665, 0.9991], ["Si", 0.8349, 0.1682, 0.0007], ["C", 0.1679, 0.6688, 0.0133], ["C", 0.3339, 0.0003, 0.014], ["C", 0.1662, 0.1636, 0.0134], ["C", 0.3315, 0.4977, 0.0149], ["C", 0.4991, 0.8321, 0.0153], ["C", 0.5009, 0.3315, 0.0136], ["C", 0.6626, 0.6648, 0.0139], ["C", 0.8328, 0.0001, 0.0149], ["C", 0.6656, 0.1655, 0.0135], ["C", 0.8336, 0.5009, 0.0137], ["C", 0.997, 0.8325, 0.0141], ["C", 0.0002, 0.3346, 0.0155], ["Si", 0.1669, 0.6673, 0.0578], ["Si", 0.3336, 0.0003, 0.0578], ["Si", 0.1665, 0.1653, 0.0578], ["Si", 0.3331, 0.4997, 0.0585], ["Si", 0.4997, 0.8331, 0.0585], ["Si", 0.5002, 0.3326, 0.0578], ["Si", 0.6657, 0.6661, 0.0579], ["Si", 0.8334, 0.9999, 0.0583], ["Si", 0.6661, 0.1664, 0.0578], ["Si", 0.8332, 0.5002, 0.0578], ["Si", 0.9992, 0.8332, 0.0578], ["Si", 1.0, 0.3337, 0.0586], ["C", 0.1667, 0.5, 0.0727], ["C", 0.3333, 0.8333, 0.0727], ["C", 0.1667, 1.0, 0.0727], ["C", 0.3333, 0.3333, 0.0727], ["C", 0.5, 0.6667, 0.0727], ["C", 0.5, 0.1667, 0.0727], ["C", 0.6667, 0.5, 0.0727], ["C", 0.8333, 0.8333, 0.0727], ["C", 0.6667, 1.0, 0.0727], ["C", 0.8333, 0.3333, 0.0727], ["C", 0.0, 0.6667, 0.0727], ["C", 0.0, 0.1667, 0.0727], ["Si", 0.1667, 0.5, 0.1165], ["Si", 0.3333, 0.8333, 0.1165], ["Si", 0.1667, 1.0, 0.1165], ["Si", 0.3333, 0.3333, 0.1165], ["Si", 0.5, 0.6667, 0.1165], ["Si", 0.5, 0.1667, 0.1165], ["Si", 0.6667, 0.5, 0.1165], ["Si", 0.8333, 0.8333, 0.1165], ["Si", 0.6667, 1.0, 0.1165], ["Si", 0.8333, 0.3333, 0.1165], ["Si", 0.0, 0.6667, 0.1165], ["Si", 0.0, 0.1667, 0.1165], ["C", 0.1667, 0.6667, 0.1311], ["C", 0.3333, 0.0, 0.1311], ["C", 0.1667, 0.1667, 0.1311], ["C", 0.3333, 0.5, 0.1311], ["C", 0.5, 0.8333, 0.1311], ["C", 0.5, 0.3333, 0.1311], ["C", 0.6667, 0.6667, 0.1311], ["C", 0.8333, 0.0, 0.1311], ["C", 0.6667, 0.1667, 0.1311], ["C", 0.8333, 0.5, 0.1311], ["C", 0.0, 0.8333, 0.1311], ["C", 0.0, 0.3333, 0.1311], ["Si", 0.1667, 0.6667, 0.1748], ["Si", 0.3333, 0.0, 0.1748], ["Si", 0.1667, 0.1667, 0.1748], ["Si", 0.3333, 0.5, 0.1748], ["Si", 0.5, 0.8333, 0.1748], ["Si", 0.5, 0.3333, 0.1748], ["Si", 0.6667, 0.6667, 0.1748], ["Si", 0.8333, 0.0, 0.1748], ["Si", 0.6667, 0.1667, 0.1748], ["Si", 0.8333, 0.5, 0.1748], ["Si", 0.0, 0.8333, 0.1748], ["Si", 0.0, 0.3333, 0.1748], ["C", 1.0, 0.5, 0.1892], ["C", 0.1667, 0.8333, 0.1892], ["C", 0.0, 0.0, 0.1892], ["C", 0.1667, 0.3333, 0.1892], ["C", 0.3333, 0.6667, 0.1892], ["C", 0.3333, 0.1667, 0.1892], ["C", 0.5, 0.5, 0.1892], ["C", 0.6667, 0.8333, 0.1892], ["C", 0.5, 1.0, 0.1892], ["C", 0.6667, 0.3333, 0.1892], ["C", 0.8333, 0.6667, 0.1892], ["C", 0.8333, 0.1667, 0.1892], ["Si", 1.0, 0.5, 0.233], ["Si", 0.1667, 0.8333, 0.233], ["Si", 0.0, 0.0, 0.233], ["Si", 0.1667, 0.3333, 0.233], ["Si", 0.3333, 0.6667, 0.233], ["Si", 0.3333, 0.1667, 0.233], ["Si", 0.5, 0.5, 0.233], ["Si", 0.6667, 0.8333, 0.233], ["Si", 0.5, 1.0, 0.233], ["Si", 0.6667, 0.3333, 0.233], ["Si", 0.8333, 0.6667, 0.233], ["Si", 0.8333, 0.1667, 0.233], ["C", 0.1667, 0.6667, 0.2476], ["C", 0.3333, 0.0, 0.2476], ["C", 0.1667, 0.1667, 0.2476], ["C", 0.3333, 0.5, 0.2476], ["C", 0.5, 0.8333, 0.2476], ["C", 0.5, 0.3333, 0.2476], ["C", 0.6667, 0.6667, 0.2476], ["C", 0.8333, 0.0, 0.2476], ["C", 0.6667, 0.1667, 0.2476], ["C", 0.8333, 0.5, 0.2476], ["C", 0.0, 0.8333, 0.2476], ["C", 0.0, 0.3333, 0.2476], ["H", 0.1667, 0.6667, 0.2724], ["H", 0.3333, 0.0, 0.2724], ["H", 0.1667, 0.1667, 0.2724], ["H", 0.3333, 0.5, 0.2724], ["H", 0.5, 0.8333, 0.2724], ["H", 0.5, 0.3333, 0.2724], ["H", 0.6667, 0.6667, 0.2724], ["H", 0.8333, 0.0, 0.2724], ["H", 0.6667, 0.1667, 0.2724], ["H", 0.8333, 0.5, 0.2724], ["H", 0.0, 0.8333, 0.2724], ["H", 0.0, 0.3333, 0.2724], ["Zr", 0.5373, 0.8747, 0.7029], ["O", 0.647, 0.4973, 0.7339], ["Zr", 0.9412, 0.3579, 0.8104], ["O", 0.409, 0.7271, 0.8487], ["O", 0.3453, 0.6512, 0.9035], ["O", 0.1345, 0.3644, 0.9057], ["Hf", 0.9886, 0.1815, 0.9312], ["O", 0.2796, 0.8688, 0.9027], ["O", 0.6644, 0.3486, 0.6717], ["O", 0.8318, 0.3978, 0.8441], ["Hf", 0.5811, 0.6125, 0.7618], ["Zr", 0.535, 0.868, 0.8116], ["O", 0.3927, 0.4512, 0.7771], ["O", 0.8524, 0.1803, 0.9634], ["Hf", 0.8186, 0.8185, 0.9309], ["Hf", 0.9769, 0.3298, 0.7024], ["O", 0.0232, 0.1882, 0.7379], ["O", 0.9593, 0.9498, 0.7971], ["O", 0.2734, 0.1242, 0.7862], ["Zr", 0.5097, 0.3177, 0.7015], ["O", 0.2691, 0.8697, 0.8444], ["Zr", 0.5111, 0.6185, 0.8697], ["O", 0.845, 0.0026, 0.9067], ["Hf", 0.6863, 0.1762, 0.7597], ["O", 0.3511, 0.6611, 0.9623], ["O", 0.1371, 0.8215, 0.6725], ["Hf", 0.3408, 0.0128, 0.7556], ["O", 0.9828, 0.9978, 0.9603], ["O", 0.987, 0.8332, 0.9089], ["O", 0.2044, 0.0942, 0.8491], ["Zr", 0.7823, 0.7714, 0.8194], ["O", 0.1709, 0.5015, 0.7265], ["O", 0.5399, 0.6444, 0.8168], ["O", 0.3464, 0.8508, 0.7297], ["O", 0.3482, 0.7012, 0.7861], ["O", 0.0114, 0.683, 0.7324], ["O", 0.8293, 0.1528, 0.7875], ["O", 0.5681, 0.9799, 0.8984], ["O", 0.5943, 0.0557, 0.8429], ["O", 0.666, 0.844, 0.9627], ["Zr", 0.3364, 0.5106, 0.7], ["O", 0.675, 0.8359, 0.7808], ["O", 0.3563, 0.6783, 0.6723], ["O", 0.6573, 0.8383, 0.6723], ["O", 0.1632, 0.3518, 0.6728], ["O", 0.5052, 0.9941, 0.6722], ["Hf", 0.4305, 0.0205, 0.8727], ["O", 0.4211, 0.1618, 0.901], ["O", 0.7497, 0.3509, 0.786], ["O", 0.6998, 0.0181, 0.7322], ["O", 0.8327, 0.3465, 0.7297], ["O", 0.1899, 0.8429, 0.781], ["O", 0.9682, 0.1971, 0.8521], ["Hf", 0.8602, 0.9988, 0.7577], ["Zr", 0.1374, 0.9384, 0.8167], ["O", 0.0086, 0.5735, 0.8945], ["O", 0.5097, 0.012, 0.7825], ["O", 0.5181, 0.1832, 0.7349], ["Hf", 0.1863, 0.6743, 0.7533], ["O", 0.9592, 0.7507, 0.8368], ["O", 0.3439, 0.167, 0.9596], ["Hf", 0.1852, 0.9724, 0.9253], ["O", 0.8653, 0.8521, 0.7316], ["Hf", 0.8663, 0.4162, 0.927], ["Zr", 0.5143, 0.3335, 0.9296], ["O", 0.133, 0.3378, 0.7954], ["O", 0.993, 0.9767, 0.6723], ["O", 0.1439, 0.1358, 0.9096], ["O", 0.1323, 0.5289, 0.8374], ["O", 0.9942, 0.4819, 0.6727], ["Hf", 0.1635, 0.2395, 0.868], ["O", 0.0009, 0.496, 0.9622], ["O", 0.8482, 0.2467, 0.9057], ["O", 0.4934, 0.974, 0.962], ["O", 0.8508, 0.1775, 0.6725], ["O", 0.677, 0.3405, 0.9602], ["O", 0.7631, 0.6316, 0.7844], ["O", 0.1608, 0.3284, 0.9633], ["Hf", 0.3072, 0.4826, 0.9331], ["O", 0.4899, 0.4865, 0.6723], ["O", 0.8176, 0.6739, 0.9616], ["O", 0.4969, 0.6759, 0.7266], ["Hf", 0.7669, 0.0744, 0.8712], ["O", 0.7151, 0.4466, 0.9047], ["O", 0.7123, 0.8934, 0.8444], ["Hf", 0.3041, 0.5237, 0.812], ["Hf", 0.5059, 0.8354, 0.9328], ["O", 0.1636, 0.8557, 0.9623], ["O", 0.0167, 0.5288, 0.7802], ["Hf", 0.8354, 0.5228, 0.7556], ["O", 0.4737, 0.4733, 0.9617], ["O", 0.433, 0.4399, 0.9045], ["O", 0.194, 0.0365, 0.73], ["O", 0.3559, 0.1791, 0.6723], ["O", 0.6181, 0.7352, 0.9095], ["O", 0.6958, 0.6208, 0.8582], ["Hf", 0.2135, 0.6814, 0.8711], ["Zr", 0.0393, 0.8772, 0.7066], ["O", 0.3435, 0.345, 0.7231], ["Zr", 0.2174, 0.253, 0.7613], ["Zr", 0.8505, 0.5643, 0.8651], ["O", 0.3284, 0.4298, 0.8515]]}, "definitions": "The barrier for holes is the channel's valence edge less the insulator's, and that for electrons is the insulator's conduction edge less the channel's. By our own rule, the glass's valence edge passes over one filled level for every 20 anions, which in oxides usually puts it 0.2 to 0.7 eV under the highest, and with nitrogen can put it further. Its conduction edge passes over up to as many empty levels that are spread over fewer than ten atoms.", "run_times": ["r²SCAN and HSE06 on the channel's crystal (8 atoms): 8 s on 16 vCPUs (Intel Xeon).", "melt, quench and vibrations of the glass with PET-MAD, 6 runs (99 atoms): 1,323 to 3,395 s each on 4 vCPUs (AMD EPYC, Intel Xeon).", "r²SCAN relaxation of the glass in the DFT code, 6 runs (99 atoms): 97 to 280 s each on 16 vCPUs (AMD EPYC, Intel Xeon).", "levels of the glass in the DFT code, once with HSE06 and twice with dielectric-dependent PBE0, 6 runs (99 atoms): 339 to 911 s each on 16 vCPUs (AMD EPYC, Intel Xeon).", "melt and quench of the insulator on the channel with PET-MAD, 10 runs (270 atoms): 706 to 2,338 s each on 16 vCPUs (AMD EPYC, Intel Xeon).", "r²SCAN relaxation of the stack in the DFT code, 10 runs (366 atoms): 215 to 580 s each on 16 vCPUs (AMD EPYC, Intel Xeon)."]}